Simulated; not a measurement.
{"material": "amorphous SiO₂/largely crystalline HfO₂ with an oxide layer of Te", "family": "dipole layers between amorphous silica and largely crystalline hafnia", "design": {"dopant": "Te", "codopant": null, "share": 50}, "added_cations_1e14_per_cm2": {"Te": 7.26}, "method": "Learned potentials made this structure. NEP89 quenched the two films, and PET-MAD relaxed them, and then, with every mass set to 25 u, melted the middle of the stack at 5000 K, held it at 3200 K for 4.5 ps, cooled it to 1400 K in 9 ps and then to 100 K, and relaxed it. r²SCAN at 500 eV (PAW, Γ point, dipole correction) then relaxed it for up to 12 steps, towards 0.12 eV/Å. Atoms tagged 0 stayed where the potentials put them, and those tagged 2 moved as one body. The undoped stacks' and crystalline oxides' values were calculated beforehand in the DFT code, with the same PAW files. A threshold shift is the vacuum step of a blank, which is the same stack with a layer of HfO₂, less this stack's.", "check_against_measurements": "This method missed its check: for six elements, differences between mean shifts were 0.32 V off, where 0.25 was allowed and predicting no change gives 0.44. That supports a large change's direction, and not its size. The other quantities are unchecked. No measured shift was compared for Te.", "limits": "There is no silicon channel, gate metal or fixed charge, and the layer was put at the interface by hand. The potentials have no explicit long-range electrostatics. PET-MAD's energies favour large dipoles more than r²SCAN's do, so it probably exaggerates differences between layers. The slab's free faces can set its gap. The melt's height is fixed by an assumed volume for each oxide, which the added thickness mostly repeats.", "note": "This is one small glass. Its step scatters from glass to glass by 0.6 to 1.2 V, depending on the layer, so only the mean of many is a prediction. A state's shares are as the DFT code divides it among the atoms, and another division would give other shares.", "zero_of_the_shifts": "The blank only adds HfO₂ to HfO₂, which should shift nothing, yet its vacuum step lies 0.26 ± 0.05 V from that of the stack with no layer, for an unknown cause. So the zero of these shifts is unsure by about that much, and those from the blank were mostly more negative than the measured ones.", "threshold_shift_of_all_cells_V": {"mean": -0.907, "standard_error": 0.072, "cells": 128, "mean_from_the_stack_with_no_layer": -0.642}, "r2SCAN": {"vacuum_step_hafnia_less_silica_eV": -1.208, "slab_gap_eV": 3.289, "highest_filled_state_shares": {"Si": 0.0, "O": 0.77, "Hf": 0.01, "Te": 0.22}, "lowest_empty_state_shares": {"Si": 0.0, "O": 0.43, "Hf": 0.08, "Te": 0.5}, "threshold_shift_V": -0.884, "largest_force_left_eV_per_angstrom": 0.064, "dopants": {"Te": {"effective_coordination_number": 3.26, "oxygen_bond_angstrom": 1.914, "share_of_its_oxygens_on_Si": 0.29, "share_of_its_oxygens_on_Hf": 0.54}}, "Si_O_Si_bridges": 44, "oxygens_on_one_Si": 9, "O_O_bonds": 0}, "structure_from_the_learned_potentials": {"cell_angstrom": [10.5, 10.5, 30.0], "elements": "Si O Si Si Si O O O O Si O O Si O O O O O Si O O Si O O Si Si O Si O Si O O O O Si O O Si O Si O O O Si Si O Si Si Si O Si O O O Si O O O O O O O O Si O O O O O Si O O O Hf Hf Hf Hf Hf Hf O Hf O Hf O O O O O Hf Hf O O O O Hf O O O Hf O O O O O Hf O O O O Hf Hf Hf Hf O O O O O O O O Hf O Hf O O O Hf O O O O Hf O O O O Hf O Hf O O Hf O Te O O Te Te Te O O O Te Te O O O O O O O O O O Te Te O", "tags": "111101100011101111100011001001100010010001111001001111000110010000110111121221211111212122211222211112121211212212112211112112211122112222221222111111111111111111111111", "positions_angstrom": [[9.057, 8.814, 11.711], [7.864, 7.975, 12.461], [6.37, 8.073, 11.806], [2.115, 6.942, 9.355], [8.864, 7.868, 6.358], [6.559, 7.919, 18.239], [1.186, 5.626, 9.636], [5.533, 2.681, 6.696], [7.373, 4.471, 6.056], [2.384, 2.802, 8.911], [0.076, 8.727, 12.319], [9.429, 4.225, 10.265], [4.925, 5.335, 11.813], [10.433, 10.126, 8.586], [3.957, 10.055, 10.493], [8.684, 1.376, 9.703], [9.193, 8.119, 10.233], [3.527, 1.903, 9.688], [7.912, 7.534, 9.41], [9.747, 3.645, 5.407], [7.304, 3.575, 8.5], [9.928, 2.061, 5.787], [1.283, 3.878, 20.183], [2.786, 8.878, 12.746], [4.35, 5.27, 8.816], [6.373, 3.944, 7.206], [2.014, 7.795, 10.693], [0.784, 9.171, 7.574], [3.167, 4.187, 8.696], [2.023, 4.821, 13.062], [0.893, 4.352, 11.976], [6.188, 0.344, 5.677], [8.029, 0.079, 7.522], [1.421, 7.861, 8.26], [0.53, 4.358, 10.427], [2.064, 2.247, 7.448], [4.922, 0.519, 8.029], [7.806, 5.297, 15.515], [10.311, 8.581, 6.437], [8.949, 4.845, 6.188], [3.718, 6.763, 8.895], [5.553, 6.756, 12.167], [5.426, 2.117, 14.132], [8.471, 4.6, 9.035], [4.679, 0.742, 9.619], [1.906, 10.106, 6.891], [2.13, 1.106, 6.314], [7.68, 1.13, 10.961], [5.07, 1.144, 6.529], [5.334, 5.141, 7.547], [3.944, 9.834, 12.114], [5.451, 9.271, 12.421], [6.126, 0.999, 10.366], [7.722, 5.94, 9.532], [7.746, 10.481, 5.916], [3.649, 1.097, 5.731], [9.071, 6.394, 5.683], [5.104, 4.989, 10.233], [5.618, 4.215, 12.744], [9.815, 1.931, 7.416], [0.899, 1.515, 5.316], [2.797, 3.364, 13.602], [9.45, 4.824, 7.745], [9.256, 0.728, 8.355], [8.181, 7.773, 7.843], [7.981, 8.925, 5.477], [3.339, 5.334, 12.152], [7.678, 2.26, 12.092], [8.751, 1.072, 5.199], [1.552, 7.992, 12.199], [6.61, 8.196, 10.168], [1.084, 2.966, 9.796], [2.09, 9.01, 20.829], [7.07, 9.13, 24.372], [3.765, 10.001, 20.723], [8.82, 6.546, 23.273], [5.318, 1.294, 23.27], [3.753, 5.376, 20.64], [5.318, 6.543, 23.274], [3.571, 3.992, 19.049], [4.741, 2.383, 19.493], [1.485, 6.632, 13.071], [7.196, 0.108, 20.54], [3.418, 0.828, 19.276], [1.817, 10.425, 24.741], [7.42, 0.308, 18.478], [0.073, 5.137, 22.793], [6.958, 5.55, 19.321], [0.069, 9.132, 24.372], [1.818, 6.544, 23.277], [0.065, 10.386, 22.788], [0.421, 5.598, 18.434], [1.923, 6.176, 21.201], [3.567, 10.381, 22.786], [0.069, 3.88, 24.374], [7.07, 2.407, 22.982], [1.816, 2.73, 24.798], [9.158, 7.712, 17.687], [7.284, 4.377, 20.781], [1.598, 1.24, 21.24], [8.935, 1.081, 21.14], [8.82, 7.981, 24.799], [9.251, 3.811, 20.61], [5.318, 10.422, 24.743], [6.95, 7.44, 20.162], [0.07, 7.663, 22.982], [5.695, 9.529, 16.18], [5.344, 6.527, 21.192], [8.817, 10.423, 24.747], [1.547, 0.749, 17.675], [8.82, 1.295, 23.272], [3.569, 9.13, 24.371], [0.151, 9.399, 20.804], [1.818, 7.984, 24.801], [3.986, 7.324, 16.05], [0.021, 7.564, 19.933], [7.071, 10.38, 22.787], [3.568, 7.656, 22.985], [0.252, 0.48, 16.19], [8.334, 8.971, 20.585], [7.003, 2.562, 19.623], [1.725, 3.882, 18.104], [0.068, 2.414, 22.979], [7.195, 3.112, 13.874], [8.592, 6.269, 21.177], [7.07, 7.657, 22.983], [8.816, 5.172, 24.744], [0.051, 5.525, 20.594], [5.62, 9.127, 20.469], [8.946, 9.504, 14.632], [5.319, 2.73, 24.796], [3.565, 5.129, 22.791], [0.078, 2.173, 20.347], [5.308, 1.088, 21.096], [7.066, 5.131, 22.788], [3.568, 2.407, 22.983], [5.317, 5.172, 24.746], [3.567, 3.879, 24.374], [8.82, 2.731, 24.8], [1.816, 1.296, 23.268], [3.767, 6.65, 18.95], [5.319, 7.982, 24.797], [7.069, 3.878, 24.372], [1.818, 5.173, 24.753], [7.51, 8.475, 16.728], [6.953, 4.0, 15.945], [2.663, 5.212, 16.845], [9.851, 0.581, 14.51], [3.954, 9.188, 15.643], [0.512, 7.468, 17.924], [5.206, 3.851, 20.903], [0.27, 2.398, 18.36], [9.361, 5.362, 16.066], [4.242, 2.481, 12.721], [7.376, 2.087, 17.742], [5.513, 2.167, 17.606], [3.578, 0.646, 12.99], [2.481, 2.344, 17.125], [0.313, 0.032, 19.236], [1.102, 4.775, 14.502], [8.397, 10.298, 11.622], [8.442, 1.825, 14.915], [0.825, 7.249, 15.902], [2.861, 9.753, 17.052], [7.11, 6.779, 15.813], [4.33, 5.889, 17.314], [10.379, 6.239, 14.617], [8.013, 4.973, 13.92]]}, "structure_after_r2SCAN": {"cell_angstrom": [10.5, 10.5, 30.0], "elements": "Si O Si Si Si O O O O Si O O Si O O O O O Si O O Si O O Si Si O Si O Si O O O O Si O O Si O Si O O O Si Si O Si Si Si O Si O O O Si O O O O O O O O Si O O O O O Si O O O Hf Hf Hf Hf Hf Hf O Hf O Hf O O O O O Hf Hf O O O O Hf O O O Hf O O O O O Hf O O O O Hf Hf Hf Hf O O O O O O O O Hf O Hf O O O Hf O O O O Hf O O O O Hf O Hf O O Hf O Te O O Te Te Te O O O Te Te O O O O O O O O O O Te Te O", "tags": "111101100011101111100011001001100010010001111001001111000110010000110111121221211111212122211222211112121211212212112211112112211122112222221222111111111111111111111111", "positions_angstrom": [[9.075, 8.821, 11.718], [7.862, 8.007, 12.467], [6.378, 8.111, 11.79], [2.12, 6.945, 9.355], [8.864, 7.868, 6.358], [6.663, 8.125, 18.174], [1.183, 5.633, 9.632], [5.533, 2.681, 6.696], [7.373, 4.471, 6.056], [2.384, 2.802, 8.911], [0.1, 8.712, 12.311], [9.436, 4.224, 10.264], [4.935, 5.369, 11.79], [10.433, 10.126, 8.586], [3.971, 10.047, 10.461], [8.684, 1.39, 9.696], [9.206, 8.101, 10.246], [3.53, 1.902, 9.685], [7.928, 7.533, 9.412], [9.747, 3.645, 5.407], [7.304, 3.575, 8.5], [9.928, 2.061, 5.787], [1.485, 4.11, 20.14], [2.804, 8.935, 12.731], [4.35, 5.27, 8.816], [6.373, 3.944, 7.206], [2.047, 7.789, 10.701], [0.784, 9.171, 7.574], [3.167, 4.187, 8.696], [2.042, 4.852, 13.066], [0.891, 4.396, 11.989], [6.188, 0.344, 5.677], [8.029, 0.079, 7.522], [1.421, 7.861, 8.26], [0.536, 4.369, 10.435], [2.064, 2.247, 7.448], [4.922, 0.519, 8.029], [7.828, 5.407, 15.449], [10.311, 8.581, 6.437], [8.949, 4.845, 6.188], [3.718, 6.763, 8.895], [5.516, 6.814, 12.128], [5.424, 2.183, 14.126], [8.474, 4.599, 9.036], [4.691, 0.752, 9.613], [1.906, 10.106, 6.891], [2.13, 1.106, 6.314], [7.69, 1.138, 10.962], [5.07, 1.144, 6.529], [5.334, 5.141, 7.547], [3.964, 9.872, 12.084], [5.472, 9.322, 12.408], [6.132, 1.008, 10.371], [7.728, 5.941, 9.533], [7.746, 10.481, 5.916], [3.649, 1.097, 5.731], [9.071, 6.394, 5.683], [5.123, 4.994, 10.22], [5.657, 4.283, 12.735], [9.815, 1.931, 7.416], [0.899, 1.515, 5.316], [2.823, 3.398, 13.606], [9.45, 4.824, 7.745], [9.256, 0.728, 8.355], [8.181, 7.773, 7.843], [7.981, 8.925, 5.477], [3.35, 5.324, 12.117], [7.68, 2.261, 12.103], [8.751, 1.072, 5.199], [1.588, 8.011, 12.203], [6.63, 8.22, 10.155], [1.102, 2.973, 9.822], [2.304, 9.246, 20.828], [7.288, 9.359, 24.329], [3.975, 10.23, 20.679], [9.038, 6.775, 23.23], [5.535, 1.524, 23.228], [3.967, 5.593, 20.592], [5.536, 6.773, 23.232], [3.762, 4.197, 19.008], [4.938, 2.599, 19.454], [1.57, 6.663, 13.098], [7.41, 0.318, 20.517], [3.621, 1.06, 19.251], [2.034, 10.654, 24.699], [7.664, 0.512, 18.446], [0.291, 5.367, 22.751], [7.169, 5.764, 19.262], [0.287, 9.362, 24.33], [2.035, 6.774, 23.235], [0.283, 10.616, 22.746], [0.578, 5.804, 18.384], [2.138, 6.397, 21.159], [3.784, 10.611, 22.744], [0.287, 4.11, 24.332], [7.287, 2.636, 22.94], [2.034, 2.96, 24.756], [9.21, 7.788, 17.732], [7.487, 4.61, 20.74], [1.796, 1.464, 21.192], [9.156, 1.294, 21.098], [9.038, 8.211, 24.757], [9.46, 4.044, 20.599], [5.536, 10.652, 24.701], [7.158, 7.657, 20.091], [0.287, 7.892, 22.94], [5.88, 9.717, 16.137], [5.572, 6.742, 21.143], [9.034, 10.653, 24.705], [1.666, 0.973, 17.577], [9.038, 1.524, 23.23], [3.787, 9.36, 24.328], [0.377, 9.643, 20.762], [2.036, 8.214, 24.758], [4.057, 7.609, 16.047], [0.242, 7.793, 19.881], [7.288, 10.61, 22.744], [3.786, 7.886, 22.943], [0.34, 0.695, 16.122], [8.533, 9.187, 20.526], [7.212, 2.791, 19.574], [1.926, 4.1, 18.048], [0.286, 2.644, 22.937], [7.196, 3.194, 13.855], [8.791, 6.499, 21.125], [7.287, 7.886, 22.941], [9.033, 5.402, 24.702], [0.267, 5.756, 20.558], [5.839, 9.354, 20.426], [9.081, 9.688, 14.557], [5.536, 2.96, 24.754], [3.782, 5.359, 22.748], [0.284, 2.423, 20.325], [5.519, 1.317, 21.056], [7.284, 5.36, 22.746], [3.785, 2.637, 22.941], [5.534, 5.401, 24.704], [3.785, 4.108, 24.332], [9.038, 2.961, 24.758], [2.034, 1.526, 23.226], [3.955, 6.857, 18.901], [5.537, 8.211, 24.755], [7.286, 4.108, 24.33], [2.036, 5.403, 24.711], [7.642, 8.6, 16.67], [6.935, 4.145, 15.886], [2.848, 5.436, 16.791], [9.929, 0.783, 14.453], [4.131, 9.456, 15.592], [0.582, 7.664, 17.873], [5.414, 4.078, 20.865], [0.448, 2.619, 18.337], [9.379, 5.418, 16.024], [4.261, 2.542, 12.708], [7.572, 2.265, 17.718], [5.715, 2.271, 17.594], [3.602, 0.713, 12.917], [2.631, 2.564, 17.055], [0.529, 0.207, 19.159], [1.134, 4.817, 14.52], [8.427, 10.306, 11.597], [8.496, 1.969, 14.918], [0.825, 7.332, 15.869], [3.031, 10.029, 16.977], [7.197, 6.92, 15.747], [4.491, 6.156, 17.242], [10.419, 6.278, 14.606], [8.045, 5.049, 13.861]]}, "run_times": ["melt and quench of 2 cells with the learned potential PET-MAD, 64 runs (168 atoms): 2,813 to 6,024 s each on 4 vCPUs (AMD EPYC, Intel Xeon).", "r²SCAN relaxation, 128 runs (168 atoms): 122 to 810 s each on 16 vCPUs (AMD EPYC, Intel Xeon).", "HSE06 single point, 4 runs (168 atoms): 427 to 714 s each on 16 vCPUs (AMD EPYC, Intel Xeon)."]}